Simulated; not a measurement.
{"formula": "AgAu3Zn", "space_group": "P-1", "property": "band gap", "method": {"name": "HSE06, without phonons or spin–orbit coupling", "program": "dft", "known_error": "In our tests HSE06 closed several narrow gaps, of up to 0.3 eV, and an optical one of 0.75 eV. A zero can also be false where the real crystal has a lower symmetry."}, "notes": ["The remaining notes are on the crystal's structure and ground state.", "The crystal's structure is within 0.1 Å of space group C2/m."], "values": {"band_gap_eV": 0.0, "band_gap_with_spin_orbit_eV": null}, "structure": {"cell": {"a": 2.94, "b": 7.592, "c": 7.859, "alpha": 103.81, "beta": 100.59, "gamma": 90.06}, "sites": [["Ag", "2i", 0.0942, 0.043, 0.1868], ["Au", "2i", 0.3016, 0.156, 0.6032], ["Au", "2i", 0.3084, 0.6488, 0.6164], ["Au", "2i", 0.499, 0.2882, 0.9995], ["Zn", "2i", 0.1111, 0.5595, 0.2221]], "relaxed_in": "r²SCAN", "starting_structure": "a calculated one from the Alexandria database"}, "ground_state": {"method": "r²SCAN", "program": "dft", "energy_above_hull_meV_per_atom": 0, "band_gap_eV": 0.0, "band_gap_with_spin_orbit_eV": 0.0, "magnetic_order": "none"}, "notes_on_the_results": {"notes": ["HSE06 with spin–orbit coupling wasn't run, since so plain a metal would have no gap with it either."]}, "run_times": {"this_property": ["HSE06 single point with band energies (10 atoms, 108 k-points, bands at 8 k-points): 40 s on 16 vCPUs (AMD EPYC)."]}}